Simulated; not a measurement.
{"formula": "K2PaSe3", "space_group": "C2/m", "property": "magnetic ground state among collinear orders", "method": {"name": "r²SCAN+rVV10", "program": "dft", "known_error": "On compounds of Ce, Yb and the actinides in our tests, it told rightly whether a magnet has a net moment or is an antiferromagnet in 29 of 41, and gave moments to 30 of 43 that have no magnetic order. Its competing phases and elements may have used any of our builds. Put on one zero, their energies agreed within 0.13 meV per atom in nine of ten, but about one magnetic run in fifty ended in another state."}, "notes": ["The moments are spins alone, and a site's is that within a sphere whose radius is about 0.4 of its atom's shortest bond.", "The values with spin–orbit coupling rest on a further run, with no atom moved and the spins started along c. All the others leave it out.", "Few compounds of Pa have been made, so a missing competing phase is likelier than usual.", "A partly filled 5f shell has several states in r²SCAN, and a calculation can end in one that is up to 0.1 eV per atom above the lowest, with another gap and another ranking of the magnetic orders.", "The moments on protactinium are the spins alone, without the orbital moment, which opposes the spin and is usually as large or larger. The real moments on protactinium, and their order, may be quite different, or they may vanish.", "The fillings of the 5f orbitals in these states weren't compared, so some of the difference between them may not be a coupling of the spins.", "r²SCAN puts the filled 5f levels of protactinium too high and the empty ones too low, so the real gap may be much wider than r²SCAN's.", "With spin–orbit coupling a gap in r²SCAN+rVV10 is usually too narrow, so it needn't be nearer the real one than the gap without."], "caution": "Some of these results are doubtful; see the notes after them.", "structure": {"cell": {"a": 7.573, "b": 13.102, "c": 7.931, "beta": 108.7}, "sites": [["K", "2a", 0, 0, 0], ["K", "2d", 0, 0.5, 0.5], ["K", "4g", 0, 0.3448, 0], ["Pa", "4h", 0, 0.1679, 0.5], ["Se", "4i", 0.2048, 0, 0.7111], ["Se", "8j", 0.2434, 0.1839, 0.2851]], "relaxed_in": "r²SCAN+rVV10", "starting_structure": "a calculated one from the Alexandria database"}, "values": {"magnetic_order": "antiferromagnetic", "kind_of_order_is_decided_in_this_method": true, "net_moment_μB_per_formula_unit": 0.0, "site_moments_μB": {"Pa": [0.99, -0.99]}, "with_spin_orbit": {"sizes_of_spin_moments_μB": {"Pa": 0.9}}, "without_it_on_the_same_k_points": {"sizes_of_spin_moments_μB": {"Pa": 0.99}}, "list_of_orders": [{"order": "spins opposed in all of the Pa–Pa pairs at 4.29 Å, all at 4.43 Å and none at 7.94 Å", "energy_meV_per_magnetic_atom": -176}, {"order": "the ground state's order (spins opposed in all of the Pa–Pa pairs at 4.29 Å, all at 4.43 Å and all at 7.94 Å)", "energy_meV_per_magnetic_atom": -176}, {"order": "spins opposed in all of the Pa–Pa pairs at 4.29 Å, none at 4.43 Å and none at 7.94 Å", "energy_meV_per_magnetic_atom": -175}, {"order": "spins opposed in all of the Pa–Pa pairs at 4.29 Å, none at 4.43 Å and all at 7.94 Å", "energy_meV_per_magnetic_atom": -175}, {"order": "parallel spins", "energy_meV_per_magnetic_atom": 0}]}, "ground_state": {"method": "r²SCAN+rVV10", "program": "dft", "energy_above_hull_meV_per_atom": 0}, "notes_on_the_results": {"notes": ["By their coarse meshes of k-points, the list's energies can be several meV off.", "Spins are opposed in all of the Pa–Pa pairs at 4.36 Å and in all at 4.40 Å. The spins form alternating (010) layers, 2.1 to 4.4 Å apart.", "This is the lowest state found from 11 collinear starts. The list's distances and energies, per Pa, are from rougher runs with fewer k-points, on the structure relaxed from parallel spins. With the two compared states relaxed and with the full k-points, this state lies 188 meV per Pa below parallel spins. The list leaves out further states, from −175 up."]}}